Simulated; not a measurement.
{"formula": "Sr4NiTaO8", "space_group": "Cmmm", "property": "magnetic ground state among collinear orders", "method": {"name": "r²SCAN+U (U = 2.4 eV on Ni)", "program": "dft", "known_error": "On oxides and halides with a U in our tests, it told rightly whether a magnet has a net moment or is an antiferromagnet in 158 of 184, missed measured ordered moments by 0.3 μB on average, and gave an order to 10 of 11 that really have none. Its competing phases and elements may have used any of our builds. Put on one zero, their energies agreed within 0.13 meV per atom in nine of ten, but about one magnetic run in fifty ended in another state."}, "notes": ["The moments are spins alone, and a site's is that within a sphere whose radius is about 0.4 of its atom's shortest bond.", "A label such as O1 counts that element's sites, in the structure's order.", "The values with spin–orbit coupling rest on a further run, with no atom moved and the spins started along c. All the others leave it out.", "In our tests on oxides, the gap in r²SCAN with a U missed measured ones by 0.5 eV on average, and was about as often too wide as too narrow."], "caution": "Some of these results are doubtful; see the notes after them.", "values": {"magnetic_order": "ferromagnetic", "kind_of_order_is_decided_in_this_method": false, "net_moment_μB_per_formula_unit": 1.0, "magnetisation_T": 0.06, "site_moments_μB": {"Ni": 1.12, "O1": -0.11}, "with_spin_orbit": {"sizes_of_spin_moments_μB": {"Ni": 1.11}, "net_spin_moment_μB_per_formula_unit": 1.0}, "without_it_on_the_same_k_points": {"sizes_of_spin_moments_μB": {"Ni": 1.12}, "net_spin_moment_μB_per_formula_unit": 1.0}, "list_of_orders": [{"order": "spins opposed in all of the Ni–Ni pairs at 5.56 Å, all at 5.57 Å and half at 6.83 Å", "energy_meV_per_magnetic_atom": -0.3}, {"order": "spins opposed in none of the Ni–Ni pairs at 5.56 Å, none at 5.57 Å and all at 6.83 Å", "energy_meV_per_magnetic_atom": -0.1}, {"order": "parallel spins", "energy_meV_per_magnetic_atom": 0}, {"order": "spins opposed in all of the Ni–Ni pairs at 5.56 Å, half at 5.57 Å and 3/4 at 6.83 Å", "energy_meV_per_magnetic_atom": 2.1}]}, "structure": {"cell": {"a": 5.574, "b": 12.463, "c": 5.556}, "sites": [["Sr", "4i", 0, 0.354, 0], ["Sr", "4j", 0, 0.1422, 0.5], ["Ni", "2a", 0, 0, 0], ["Ta", "2c", 0.5, 0, 0.5], ["O", "4i", 0, 0.1562, 0], ["O", "4j", 0, 0.3381, 0.5], ["O", "8o", 0.2524, 0, 0.2515]], "relaxed_in": "r²SCAN+U (U = 2.4 eV on Ni)", "starting_structure": "a calculated one, made by putting other elements into a structure from the Materials Project or the Crystallography Open Database and relaxing it with the learned potential PET-OMat"}, "ground_state": {"method": "r²SCAN+U", "program": "dft", "energy_above_hull_meV_per_atom": 0}, "notes_on_the_results": {"notes": ["By their coarse meshes of k-points, the list's energies can be several meV off.", "The magnetic order is undecided, since the lowest states are too close to rank with confidence. One of them has opposed spins and no net moment, and the values are for another.", "No state is clearly lower than this one, of those found from eight collinear starts. The list's distances and energies, per Ni, are from rougher runs with fewer k-points, on the structure relaxed from parallel spins. With the full k-points, and relaxed only where that promised a gain, the best other state lies 0.3 meV per Ni lower. That is so slight that parallel spins are shown by convention. In the rougher runs, an opposed order at +2.1 meV per Ni has a gap in r²SCAN+U that is 0.45 eV wider than parallel spins'. The list leaves out further states, from +5.7 up.", "The electrons with a U may settle in several states, and this is the lowest that a search found in this cell. A run that starts from free atoms' orbitals, with high parallel spins, ends instead in another insulating state with moments of 2.1 μB. That lies 46 meV per atom above the lowest state that a search of the orbitals finds, with both on a starting guess that a learned potential had relaxed and DFT hadn't."]}}